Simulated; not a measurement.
{"formula": "CuCdF6", "space_group": "R-3", "property": "band gap", "method": {"name": "HSE06, without phonons or spin–orbit coupling", "program": "dft", "known_error": "In our tests on 44 magnetic insulators of 3d metals, HSE06 missed the measured gap, mostly an edge of absorption, by 0.7 eV on average, and was usually too wide."}, "notes": ["The least direct gap is taken within one spin.", "HSE06's band edges were sought on its k-mesh, at points where the ground state's bands lie at or near their edges, and where its own levels pointed to a narrower gap. So a place that symmetry doesn't fix is usually taken from those bands, and is only rough.", "HSE06 can hold up moments and open a false gap in a compound of more than divalent copper that is really a metal.", "Coordinates of k are in the reciprocal axes of the conventional cell.", "The remaining notes are on the crystal's structure and ground state.", "Without a U, r²SCAN can turn an insulating oxide or halide with moments into a metal.", "r²SCAN can give a metal moments that are too large, or that the real one lacks, and can choose the wrong order."], "caution": "The crystal's structure or ground state is in some doubt; see the notes after the results.", "values": {"band_gap_eV": 0.99, "gap_type": "indirect", "valence_top_at": "Γ", "conduction_bottom_at": "zone-boundary point k = (0.5, 0, 0.5)", "least_direct_gap_eV": 1.35, "least_direct_gap_at": "near k = (0.23, −0.06, 0.79)", "sizes_of_the_largest_moments_within_atomic_spheres_μB": {"Cu": 0.62, "F": 0.17}}, "structure": {"cell": {"a": 5.04, "c": 13.968}, "sites": [["Cu", "3a", 0, 0, 0], ["Cd", "3b", 0, 0, 0.5], ["F", "18f", -0.0032, 0.2933, 0.076]], "relaxed_in": "r²SCAN", "starting_structure": "a calculated one from the Alexandria database"}, "ground_state": {"method": "r²SCAN", "program": "dft", "energy_above_hull_meV_per_atom": 53, "band_gap_eV": 0.0, "magnetic_order": "ferromagnetic"}, "notes_on_the_results": {"notes": ["Both edges belong to the majority spin.", "The structure was relaxed as a metal's, since r²SCAN leaves it no gap.", "The remaining notes are on the crystal's structure and ground state.", "A distortion to a lower symmetry strains the crystal by up to 2.2% and shifts atoms by up to 0.03 Å, which is averaged out in the structure that is given."]}, "run_times": {"this_property": ["HSE06 single point with band energies, 3 runs (8 atoms, 180 k-points, spin-polarised): from 23 s (bands at 9 k-points) to 74 s (bands at 14 k-points) on 16 vCPUs, summing to 2.1 min.", "PBEsol+U single point, 6 runs (8 atoms, 3×3×3 k-mesh, spin-polarised): 6 to 10 s each on 4 vCPUs (Intel Xeon), summing to 53 s.", "PBEsol+U search for the lowest filling of the orbitals (8 atoms, 3×3×3 k-mesh, spin-polarised, light settings): 7 s on 4 vCPUs (Intel Xeon).", "Together these used 37 vCPU-minutes."]}}